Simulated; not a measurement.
{"formula": "NiRh5Pt6", "space_group": "Immm", "property": "relaxed structure and formation energy", "method": {"name": "r²SCAN", "program": "dft", "known_error": "On magnetic metals in our tests, it missed measured formation enthalpies by 0.08 eV per atom and volumes by 2% on average. Its competing phases and elements may have used any of our builds. Put on one zero, their energies agreed within 0.13 meV per atom in nine of ten, but about one magnetic run in fifty ended in another state."}, "notes": ["A learned potential took the relaxation's first steps, and DFT finished it. No distortion of lower symmetry was looked for, except any that an order of spins or orbitals brings, so the crystal may be unstable against one.", "The values with spin–orbit coupling rest on a further run, with no atom moved and the spins started along c. All the others leave it out.", "The hull is built from a list of measured and predicted phases of these elements, in the same method. Most of those were relaxed by a learned potential and then loosely by DFT, which in a few left the potential's cell as it was.", "In our tests the cohesive energies of 22 transition metals missed by 0.4 eV per atom on average, and a compound carries its elements' errors in proportion.", "The states at the Fermi level are averaged over about 0.1 eV.", "A label such as Rh1 counts that element's sites, in the structure's order.", "The formation energy is relative to ferromagnetic fcc Ni, fcc Rh and fcc Pt.", "Our list of phases has no other structure of this formula, so none was compared.", "The magnetic orders were compared without spin–orbit coupling, which is strong on Rh, and can change which is lowest.", "r²SCAN can give a metal moments that are too large, or that the real one lacks, and can choose the wrong order."], "structure": {"cell": {"a": 3.856, "b": 7.732, "c": 11.562}, "sites": [["Ni", "2a", 0, 0, 0], ["Rh", "2d", 0.5, 0, 0.5], ["Rh", "4i", 0, 0, 0.335], ["Rh", "4j", 0.5, 0, 0.1665], ["Pt", "4h", 0, 0.2565, 0.5], ["Pt", "8l", 0, 0.2469, 0.1655]], "relaxed_in": "r²SCAN", "before_relaxation": {"source": "a calculated one from the Alexandria database", "space_group": "Immm", "cell": {"a": 3.894, "b": 7.792, "c": 11.668}, "sites": [["Ni", "2a", 0, 0, 0], ["Rh", "2d", 0.5, 0, 0.5], ["Rh", "4i", 0, 0, 0.3342], ["Rh", "4j", 0.5, 0, 0.1656], ["Pt", "4h", 0, 0.255, 0.5], ["Pt", "8l", 0, 0.2472, 0.1656]]}}, "values": {"formation_energy_eV_per_atom": -0.037, "energy_above_hull_meV_per_atom": 15, "cohesive_energy_eV_per_atom": 5.53, "band_gap_eV": 0.0, "states_at_fermi_level_per_eV_per_atom": 1.33, "unenhanced_sommerfeld_coefficient_mJ_per_K2_per_mol_of_atoms": 3.14, "density_g_per_cm3": 16.8, "volume_Å3_per_atom": 14.36, "magnetic_order": "ferromagnetic", "kind_of_order_is_decided_in_this_method": true, "net_moment_μB_per_formula_unit": 6.24, "formation_energy_with_spin_orbit_eV_per_atom": -0.041, "band_gap_with_spin_orbit_eV": 0.0, "states_at_fermi_level_with_spin_orbit_per_eV_per_atom": 1.36, "dimensions_of_bonding": 3, "is_polar": false, "nearest_neighbours_Å": {"Ni–Pt": 2.69, "Rh–Pt": 2.69, "Rh–Rh": 2.71}, "neighbours": {"Ni": "8 Pt (4 at 2.69 and 4 at 2.70 Å) and 4 Rh at 2.72 Å [cuboctahedron]", "Rh1": "4 Rh at 2.71 Å and 8 Pt (4 at 2.74 and 4 at 2.77 Å) [cuboctahedron]", "Rh2": "4 Rh (2 at 2.71 and 2 at 2.74 Å) and 8 Pt (2 at 2.74 and 6 at 2.75 Å) [cuboctahedron]", "Rh3": "8 Pt (2 at 2.69, 4 at 2.71 and 2 at 2.76 Å), 2 Ni at 2.72 Å and 2 Rh at 2.74 Å [cuboctahedron]", "Pt1": "6 Rh (2 at 2.69, 2 at 2.75 and 2 at 2.77 Å), 2 Ni at 2.69 Å and 4 Pt at 2.72 Å [cuboctahedron]", "Pt2": "1 Ni at 2.70 Å, 7 Rh at 2.71 to 2.76 Å and 4 Pt (2 at 2.72 and 2 at 2.75 Å) [cuboctahedron]"}, "shortest_distances_of_other_pairs_Å": {"Ni–Ni": 3.86}, "lowest_mixture_of_other_formulas": [{"formula": "RhPt", "space_group": "I4_1/amd", "share_of_atoms": 0.583, "formation_energy_eV_per_atom": -0.029, "structure_is_from": "Alexandria"}, {"formula": "NiPt2", "space_group": "I4/mmm", "share_of_atoms": 0.25, "formation_energy_eV_per_atom": -0.125, "structure_is_from": "Alexandria"}, {"formula": "Rh3Pt", "space_group": "I4/mmm", "share_of_atoms": 0.167, "formation_energy_eV_per_atom": -0.023, "structure_is_from": "the Materials Project"}], "energy_above_that_mixture_meV_per_atom": 15}, "run_times": {"relaxation_and_ground_state": ["The learned potential PET-OMat, first guess at the structure, which DFT may not use (12 atoms): 11 s on 4 vCPUs (AMD EPYC).", "r²SCAN single point, 2 runs (12 atoms): 21 s (48 k-points, spin-polarised) and 24 s (288 k-points, light settings) on 4 vCPUs (Intel Xeon).", "r²SCAN single point, 15 runs (12 atoms): from 6 s (540 k-points) to 23 s (288 k-points, spin-polarised, light settings) on 16 vCPUs, summing to 3.2 min.", "r²SCAN relaxation, 3 runs (12 atoms): from 12 s (288 k-points, 5 steps) to 56 s (540 k-points, spin-polarised, 4 steps) on 16 vCPUs, summing to 85 s.", "r²SCAN single point with band energies (12 atoms, 540 k-points, bands at 192 k-points, spin-polarised): 24 s on 16 vCPUs (AMD EPYC).", "r²SCAN single point with density of states (12 atoms, 135 k-points, 1,080-point k-mesh for the density of states, spin-polarised): 14 s on 16 vCPUs (AMD EPYC).", "r²SCAN+SOC single point with density of states (12 atoms, 135 k-points, 1,080-point k-mesh for the density of states): 48 s on 16 vCPUs (AMD EPYC).", "Together these used 1.7 vCPU-hours."]}}